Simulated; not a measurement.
{"material": "amorphous As₃₃Te₅₇S₁₀", "family": "selector and phase-change alloys", "design": {"base": "Te", "second": "S", "second_percent": 10, "third": "As", "third_percent": 33, "fourth": null, "fourth_percent": 0}, "nominal_atomic_percent": {"As": 33.0, "S": 10.0, "Te": 57.0}, "method": "One cell of this glass, which learned potentials quenched from the melt and DFT then relaxed. One cell's values scatter about the glass's. The melts were cooled under a load, which was chosen to bring six trial glasses near their measured densities. So fast a quench leaves more disorder than a real glass has, and the composition may really crystallise or unmix. VASP then calculated the cells in r²SCAN+rVV10 at one k-point, without spin. A cell counts as relaxed if no force is over 0.15 eV/Å. A learned potential proposes how the ions follow a strain or a field, and directions in which it slides are pinned. That can leave one cell's modulus a fifth too high. The moduli are Voigt's averages, an upper bound. Neighbours are counted within 0.4 Å of the sum of their covalent radii but not across four-membered rings, and their means are over the atoms. The mean bond length averages each kind of bond's median. The formation energy is from the elements' crystals and molecules, whose runs had their own cutoff and k-meshes, with no correction. The electrons' responses are plain r²SCAN's. The spectrum is of independent electrons on a finer mesh, with the empty bands raised by HSE06's shift. Tauc's line is fitted where α is 100,000 to 400,000 per cm. The index is at 1550 nm, from that spectrum alone. The index leaves out the defects' absorption, below the Tauc gap or under 0.25 eV in r²SCAN. A nearly gapless cell's index can be a fifth from the others'.", "check_against_measurements": {"summary": "Against measurements on chalcogenide films and glasses, this method's mean error, and its root-mean-square error in a change, were: density 3% low and 4% (32 cases, and 1 with no value); Young's modulus 14% low and 20% (32 cases); index 7% high and 11% (18 cases); dielectric constant κ 4% high and 24% (8 cases, and 2 with no value); Tauc gap 22% low and 29% (27 cases). Over amorphous materials of all sorts, they were 1% high and 2% for 50 bond lengths, and 1% high and 13% for 53 coordination numbers. Between like materials the Tauc gap did no better than predicting no change. There were too few cases to judge dielectric constant κ. No formation energy or thermal conductivity was compared.", "properties": {"density": {"bar": "met", "least_change_taken_as_resolved": "10%"}, "Young's modulus": {"bar": "missed, with an error in a change of 20%, against a bar of 13% and 44% for predicting no change", "least_change_taken_as_resolved": "22%"}, "refractive index": {"bar": "missed, with an error in a change of 11%, against a bar of 3.5% and 22% for predicting no change", "least_change_taken_as_resolved": "13%"}, "mean bond length": {"bar": "missed, with an error in a change of 2.7% among films, against a bar of 2% and 22% for predicting no change", "least_change_taken_as_resolved": "4%"}, "mean coordination number": {"bar": "missed, with an error in a change of 13% (15% among films), against a bar of 10% and 69% for predicting no change", "least_change_taken_as_resolved": "17%"}}, "failed": {"Tauc gap, between like materials": "an error in a change of 29%, against a bar of 9% and 24% for predicting no change"}}, "atoms_in_the_cell": {"As": 34, "S": 10, "Te": 58}, "density_g_per_cm3": 5.121, "youngs_modulus_gpa": 15.313, "mean_coordination": 2.412, "mean_bond_length_angstrom": 2.619, "formation_energy_ev_per_atom": 0.086, "refractive_index": 4.263, "tauc_gap_ev": 0.782, "bulk_modulus_gpa": 14.412, "shear_modulus_gpa": 5.788, "hse06_gap_between_levels_at_gamma_ev": 0.469, "failures": ["It gave no response to a field. The electrons didn't reach self-consistency."], "structure_from_the_learned_potential": {"cubic_cell_side_angstrom": 14.698, "positions_angstrom": {"As": [[0.652, 9.949, 14.222], [7.335, 5.894, 13.173], [10.122, 6.999, 6.38], [8.289, 2.717, 1.445], [12.349, 0.792, 9.342], [14.407, 6.51, 11.812], [3.068, 7.674, 13.28], [5.815, 5.336, 6.937], [2.293, 12.881, 4.484], [10.586, 12.582, 2.864], [10.231, 0.526, 12.509], [9.942, 4.76, 3.83], [0.393, 6.279, 14.17], [6.638, 8.581, 1.287], [7.425, 13.07, 10.787], [6.793, 7.054, 9.738], [10.665, 11.581, 11.547], [14.693, 14.687, 9.44], [2.68, 5.038, 4.747], [10.893, 0.692, 0.2], [8.818, 4.779, 9.06], [14.552, 2.86, 3.963], [8.687, 2.493, 12.367], [0.469, 3.036, 8.096], [12.789, 3.14, 8.734], [2.894, 11.77, 2.327], [9.485, 11.332, 8.297], [7.491, 9.09, 11.178], [13.906, 8.193, 0.465], [3.374, 0.074, 12.897], [2.913, 12.384, 13.228], [4.78, 14.625, 2.394], [1.776, 11.649, 7.974], [9.75, 13.218, 9.885]], "S": [[3.621, 0.005, 4.34], [10.573, 6.063, 8.432], [4.5, 7.127, 6.756], [5.95, 5.761, 11.401], [2.115, 3.061, 3.761], [8.274, 7.919, 12.979], [2.555, 9.018, 0.328], [3.041, 13.806, 1.256], [10.351, 2.893, 0.506], [8.706, 5.459, 5.573]], "Te": [[7.295, 9.973, 4.914], [4.777, 9.296, 12.061], [8.399, 11.691, 12.911], [9.965, 4.599, 11.429], [0.678, 9.278, 7.245], [0.277, 11.566, 1.833], [5.252, 6.536, 0.26], [10.188, 9.254, 10.319], [6.73, 11.325, 8.919], [0.556, 13.858, 7.004], [2.709, 8.956, 4.181], [12.582, 1.491, 11.905], [12.348, 11.775, 7.828], [9.573, 10.085, 1.107], [4.411, 8.055, 9.142], [3.554, 3.108, 1.09], [14.295, 1.211, 1.921], [12.894, 9.177, 8.64], [12.142, 8.352, 13.241], [11.292, 0.181, 6.248], [5.684, 10.938, 0.406], [3.928, 1.772, 6.994], [1.051, 2.561, 14.606], [9.032, 2.282, 3.922], [0.048, 10.031, 4.373], [13.213, 4.54, 14.683], [13.419, 5.992, 5.908], [8.857, 14.228, 1.401], [5.186, 2.992, 13.551], [9.089, 2.246, 8.166], [14.111, 12.402, 10.583], [9.072, 12.419, 5.746], [3.67, 11.344, 6.125], [5.497, 14.309, 7.902], [7.342, 1.692, 10.265], [8.178, 5.346, 1.936], [8.131, 8.565, 7.153], [6.993, 14.279, 5.464], [5.211, 4.354, 4.56], [12.669, 13.98, 3.985], [3.74, 11.832, 10.809], [11.784, 11.717, 0.651], [11.504, 10.271, 4.854], [2.387, 6.615, 2.618], [11.917, 2.984, 6.242], [0.674, 5.678, 7.96], [1.992, 5.393, 10.924], [3.405, 14.628, 10.258], [0.459, 13.48, 12.973], [10.811, 8.385, 2.938], [10.875, 6.318, 14.626], [4.406, 3.826, 8.674], [5.964, 0.314, 13.621], [1.038, 8.729, 11.477], [5.731, 7.973, 3.664], [1.252, 2.737, 10.621], [6.194, 12.327, 2.855], [13.616, 5.195, 3.181]]}}, "structure_relaxed_by_dft": {"cubic_cell_side_angstrom": 14.933, "positions_angstrom": {"As": [[0.699, 10.243, 14.55], [7.362, 6.122, 13.572], [10.209, 6.956, 6.552], [8.785, 2.716, 1.362], [12.5, 0.8, 9.403], [14.611, 6.751, 11.975], [3.05, 7.869, 13.475], [5.883, 5.45, 7.133], [2.265, 13.097, 4.575], [10.79, 12.884, 2.893], [10.46, 0.526, 12.604], [10.237, 4.585, 4.118], [0.292, 6.59, 14.374], [6.967, 8.71, 1.596], [7.393, 13.223, 10.912], [6.912, 7.226, 10.148], [10.636, 11.809, 11.76], [14.8, 14.795, 9.558], [2.715, 5.123, 4.756], [11.221, 0.506, 0.064], [8.897, 4.76, 9.217], [0.141, 2.882, 3.736], [8.886, 2.489, 12.602], [0.426, 3.074, 8.162], [12.938, 3.128, 8.68], [2.952, 11.826, 2.475], [9.401, 11.361, 8.52], [7.486, 9.314, 11.506], [13.964, 8.531, 0.352], [3.337, 0.053, 12.934], [2.842, 12.582, 13.333], [4.936, 14.669, 2.548], [1.692, 11.954, 8.152], [9.742, 13.342, 9.994]], "S": [[3.621, 14.883, 4.381], [10.68, 6.039, 8.601], [4.574, 7.284, 7.016], [5.881, 6.113, 11.863], [2.344, 3.341, 3.381], [8.32, 8.149, 13.331], [2.519, 9.119, 0.387], [3.362, 13.764, 1.271], [10.925, 2.693, 0.608], [8.853, 5.344, 5.72]], "Te": [[7.669, 10.106, 5.118], [4.859, 9.605, 12.603], [8.366, 12.003, 13.104], [10.033, 4.628, 11.615], [0.496, 9.468, 7.411], [0.358, 11.69, 1.885], [5.457, 6.81, 0.522], [10.14, 9.48, 10.474], [6.699, 11.351, 9.179], [0.391, 13.953, 7.078], [2.719, 9.12, 4.442], [12.743, 1.572, 11.923], [12.297, 11.857, 8.038], [9.829, 10.06, 1.285], [4.514, 8.009, 9.369], [3.772, 3.65, 0.387], [0.061, 1.357, 1.559], [12.994, 9.282, 8.838], [12.345, 8.718, 13.242], [11.731, 0.02, 6.248], [5.789, 10.973, 0.824], [4.042, 1.81, 7.078], [1.148, 2.974, 14.564], [9.099, 2.211, 3.912], [14.896, 10.084, 4.638], [13.334, 4.848, 14.871], [13.534, 5.784, 5.964], [9.124, 14.467, 1.331], [5.215, 3.048, 13.059], [9.263, 2.269, 8.341], [14.076, 12.567, 10.722], [9.208, 12.875, 6.067], [3.588, 11.661, 6.337], [5.524, 14.657, 8.194], [7.558, 1.692, 10.447], [8.967, 5.385, 1.915], [8.241, 8.523, 7.341], [7.072, 14.54, 5.723], [5.315, 4.641, 4.703], [12.79, 14.431, 3.731], [3.728, 11.83, 10.973], [11.939, 11.836, 0.772], [11.728, 10.384, 4.991], [2.468, 6.879, 2.784], [12.301, 2.884, 6.124], [0.563, 5.721, 8.016], [1.865, 5.423, 11.109], [3.312, 14.685, 10.304], [0.388, 13.592, 13.06], [11.176, 8.455, 3.082], [11.075, 6.647, 14.782], [4.384, 3.915, 8.751], [5.907, 0.411, 13.603], [1.262, 8.83, 11.659], [5.976, 8.15, 3.955], [1.128, 2.794, 10.719], [6.512, 12.529, 3.119], [13.859, 5.158, 3.144]]}}, "run_times": ["melt and quench on a learned NEP in LAMMPS, and an anneal on PET-MAD-S 1.6, 6 runs (98 to 102 atoms): 960 to 1,021 s each on 4 vCPUs (AMD EPYC).", "r²SCAN+rVV10 relaxation in VASP, 6 runs (98 to 102 atoms): 1,030 to 2,828 s each on 16 vCPUs (AMD EPYC, Intel Xeon).", "r²SCAN response to a field in VASP (98 atoms): 6,252 s on 16 vCPUs (AMD EPYC).", "r²SCAN+rVV10 elastic constants in VASP, 6 runs (98 to 102 atoms): 851 to 1,476 s each on 16 vCPUs (AMD EPYC, Intel Xeon).", "HSE06 levels in VASP, 4 runs (98 to 102 atoms): 198 to 253 s each on 16 vCPUs (AMD EPYC, Intel Xeon).", "r²SCAN optical spectrum in VASP, 4 runs (98 to 102 atoms): 707 to 824 s each on 16 vCPUs (AMD EPYC, Intel Xeon).", "r²SCAN response to a field in VASP, with no result, 3 runs: 128 to 12,545 s each on 16 vCPUs (AMD EPYC)."]}